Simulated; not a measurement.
{"formula": "Ac4CuO7", "space_group": "C2/m", "property": "band gap", "method": {"name": "HSE06, without phonons or spin–orbit coupling, but for the values that name the coupling", "program": "dft", "known_error": "In our tests on nine magnetic oxides of copper, HSE06's gap was always wider than the measured one, by 1.4 eV on average."}, "notes": ["Whether the gap is direct is judged in the zone of the magnetic cell, which is twice as large as the crystal's primitive cell and folds its bands.", "Excitations within a partly filled d shell can absorb light far below this gap.", "That is with the moments along c, and is only an estimate, since a magnet's band edges may be other states in the two methods.", "The remaining notes are on the crystal's structure and ground state.", "r²SCAN can choose the wrong magnetic order, or give one to a crystal that really has none."], "structure": {"cell": {"a": 13.856, "b": 4.175, "c": 9.493, "beta": 132.86}, "sites": [["Cu", "2a", 0, 0, 0], ["Ac", "4i", 0.2577, 0, 0.8513], ["Ac", "4i", 0.418, 0, 0.6209], ["O", "2b", 0, 0.5, 0], ["O", "4i", 0.0795, 0, 0.8974], ["O", "4i", 0.2055, 0, 0.5572], ["O", "4i", 0.3665, 0, 0.2968]], "relaxed_in": "r²SCAN", "starting_structure": "a calculated one from the Alexandria database"}, "values": {"band_gap_eV": 3.04, "gap_type": "indirect", "least_direct_gap_eV": 3.15, "band_gap_with_spin_orbit_eV": 3.03, "sizes_of_the_largest_moments_within_atomic_spheres_μB": {"Cu": 0.62}}, "ground_state": {"method": "r²SCAN", "program": "dft", "energy_above_hull_meV_per_atom": 0, "band_gap_eV": 0.96, "band_gap_with_spin_orbit_eV": 0.95, "magnetic_order": "antiferromagnetic"}, "notes_on_the_results": {"notes": ["The gap with spin–orbit coupling is HSE06's, less the 0.01 eV that the coupling takes from the gap in r²SCAN on this structure."]}, "run_times": {"this_property": ["HSE06 single point with band energies (24 atoms, 12 k-points, bands at 3 k-points, spin-polarised): 60 s on 32 vCPUs (Intel Xeon)."]}}